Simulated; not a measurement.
{"formula": "ZrSnS3", "space_group": "Pnma", "property": "Seebeck coefficient against doping and temperature", "of": {"carriers": "holes"}, "method": {"name": "Boltzmann equation at a constant relaxation time, on r²SCAN's bands with spin–orbit coupling and without rVV10", "program": "The DFT code and BoltzTraP2 26.3.1", "known_error": "In our only tests with gaps over 1 eV in r²SCAN, on three oxides and TiCoSb, whose gaps reach 2.2 eV, it fell short of all 14 measured coefficients, typically by a third. Our checks add no k-points between the lines that a note describes, so a value can occasionally be off by several times what they show, above all where many bands cross near an edge, as in a supercell."}, "notes": ["Each mass is that of one parabolic band with as many holes and the same conductivity or Seebeck coefficient. Those are of the holes alone, and count the undoped crystal's own among them.", "The values without an axis are for grains of all orientations side by side.", "While one sign of carrier conducts, the coefficient depends on how the relaxation time changes with energy, and not on its length. The second set of values has scattering in proportion to the density of states, which in doped crystals missed measurements by more, nearly always falling short, and sometimes had the wrong sign.", "The highest power factor is sought among the dopings of 10¹⁷ to 10²¹ per cm³ that give the coefficient the carriers' own sign, and leave the Fermi level within 0.5 eV of the gap.", "Doping only moves the Fermi level in the static crystal's bands, which is crude at 10²¹ per cm³. Phonon drag and polarons are left out, and whether the crystal can be so doped or so heated isn't calculated.", "The remaining notes are on the crystal's structure and ground state.", "The gap in r²SCAN+rVV10 is typically 20 to 30% too narrow, by our tests."], "caution": "Some of these results are doubtful; see the notes after them.", "values": {"net_doping_per_cm3": [1e+18, 1e+19, 1e+20, 1e+21], "seebeck_coefficient_microvolt_per_K": {"300 K": [511, 315, 136, 30], "600 K": [600, 403, 212, 60], "900 K": [573, 454, 260, 95]}, "seebeck_coefficient_with_scattering_by_density_of_states_microvolt_per_K": {"300 K": [459, 264, 93, -1], "600 K": [548, 351, 162, 14], "900 K": [552, 400, 206, 40]}, "seebeck_coefficient_by_axis_microvolt_per_K": {"a": {"300 K": [496, 299, 116, 15], "600 K": [577, 380, 188, 37], "900 K": [615, 429, 234, 68]}, "b": {"300 K": [525, 329, 151, 41], "600 K": [619, 422, 230, 76], "900 K": [511, 473, 280, 109]}, "c": {"300 K": [523, 327, 148, 22], "600 K": [607, 409, 216, 50], "900 K": [638, 456, 261, 94]}}, "conductivity_over_relaxation_time_1e18_per_ohm_m_s": {"300 K": [0.034, 0.33, 3.0, 18], "600 K": [0.027, 0.26, 2.5, 16], "900 K": [0.024, 0.22, 2.1, 15]}, "conductivity_over_relaxation_time_by_axis_1e18_per_ohm_m_s": {"a": {"300 K": [0.046, 0.45, 3.7, 16], "600 K": [0.031, 0.31, 2.7, 13], "900 K": [0.024, 0.22, 2.1, 12]}, "b": {"300 K": [0.035, 0.34, 3.3, 27], "600 K": [0.031, 0.31, 3.1, 25], "900 K": [0.032, 0.28, 2.8, 23]}, "c": {"300 K": [0.02, 0.2, 1.9, 12], "600 K": [0.017, 0.17, 1.7, 11], "900 K": [0.015, 0.15, 1.4, 9.7]}}, "undoped_seebeck_coefficient_microvolt_per_K": {"600 K": -101, "900 K": -120}, "undoped_seebeck_coefficient_with_scattering_by_density_of_states_microvolt_per_K": {"600 K": 274, "900 K": 88}, "undoped_seebeck_coefficient_by_axis_microvolt_per_K": {"a": {"600 K": 928, "900 K": 573}, "b": {"600 K": -547, "900 K": -396}, "c": {"600 K": 734, "900 K": 518}}, "undoped_conductivity_over_relaxation_time_1e18_per_ohm_m_s": {"600 K": 0.00016, "900 K": 0.01}, "undoped_conductivity_over_relaxation_time_by_axis_1e18_per_ohm_m_s": {"a": {"600 K": 9.4e-05, "900 K": 0.0052}, "b": {"600 K": 0.00033, "900 K": 0.022}, "c": {"600 K": 6e-05, "900 K": 0.0036}}, "undoped_carriers_of_each_sign_per_cm3": {"600 K": 2800000000000000.0, "900 K": 2.1e+17}, "fermi_level_below_the_valence_band_top_eV": {"300 K": [-0.09, -0.03, 0.05, 0.24], "600 K": [-0.24, -0.12, 0.01, 0.23], "900 K": [-0.42, -0.24, -0.05, 0.21]}, "conductivity_mass_in_electron_masses": {"300 K": [0.84, 0.85, 0.95, 1.6], "600 K": [1.1, 1.1, 1.1, 1.7], "900 K": [1.3, 1.3, 1.4, 1.9]}, "seebeck_mass_in_electron_masses": {"300 K": [1.1, 1.1, 1.1, 0.99], "600 K": [1.1, 1.1, 1.1, 1.0], "900 K": [1.1, 1.1, 1.1, 1.1]}, "highest_power_factor_over_relaxation_time_1e10_W_per_m_K2_s": {"300 K": 5.6, "600 K": 12, "900 K": 17}, "doping_at_that_power_factor_per_cm3": {"300 K": 8e+19, "600 K": 2e+20, "900 K": 3e+20}, "seebeck_coefficient_at_that_power_factor_microvolt_per_K": {"300 K": 155, "600 K": 162, "900 K": 170}, "gap_of_these_bands_eV": 1.14}, "structure": {"cell": {"a": 9.303, "b": 3.728, "c": 13.83}, "sites": [["Zr", "4c", 0.1622, 0.25, 0.0484], ["Sn", "4c", 0.0445, 0.25, 0.6715], ["S", "4c", 0.0113, 0.25, 0.8921], ["S", "4c", 0.1702, 0.25, 0.4928], ["S", "4c", 0.2719, 0.25, 0.2167]], "relaxed_in": "r²SCAN+rVV10", "starting_structure": "a measured one from the Crystallography Open Database"}, "ground_state": {"method": "r²SCAN+rVV10", "program": "dft", "energy_above_hull_meV_per_atom": 0, "magnetic_order": "none"}, "notes_on_the_results": {"notes": ["The undoped crystal's own electrons and holes change the coefficient by 10 μV/K or more up to 10¹⁸ per cm³ at 900 K, and the second set's often at heavier doping and lower temperature too. Those values hang on the gap, and on giving electrons and holes the same relaxation time. r²SCAN usually makes a gap too narrow. HSE06 gives these bands a gap of 1.52 eV.", "The bands have a gap of 1.14 eV, against a gap of 1.14 eV without spin–orbit coupling.", "The sums count the calculated bands' states within 1.2 eV of the band edges, with BoltzTraP2's limit on the Fermi function's argument (fd._FD_XMAX) set to 60. For the second set, our script finds the mean squared velocity at each energy in bins of 0.005 meV, on up to eight randomly shifted k-meshes.", "BoltzTraP2 interpolated the bands from 531 k-points that symmetry leaves distinct, and misses further points near the edges by about 1 meV. The crystal's lattice planes lie up to 13.8 Å apart, so each k-point near a band edge was put on a line of 16 across the zone, at right angles to those planes. As a check, the sums were repeated with lines of half as many, and with a Fourier series that is smoother from one line to the next, each time with other random shifts. That changes the given tables of Seebeck coefficients and conductivities by 5% or less, with a coefficient's size taken as at least 86 μV/K and at most 500.", "The undoped values hang on the gap, and the coefficient above all on the assumption that electrons and holes have the same relaxation time. At 600 and 900 K the two sets disagree even in its sign, so the bands alone don't settle it. At 600 K they hold only for a perfect crystal, since a real one's defects can outnumber so few carriers. At 300 K so few carriers cross the gap that they aren't given."]}, "run_times": {"this_property": ["r²SCAN single point, 2 runs (20 atoms): 8 s (20 k-points) and 48 s (84 k-points) on 4 vCPUs.", "r²SCAN single point with band energies (20 atoms, 20 k-points, bands at 93 k-points): 15 s on 16 vCPUs (AMD EPYC).", "r²SCAN single point with band energies (20 atoms, 20 k-points, bands at 14 k-points): 28 s on 4 vCPUs (Intel Xeon).", "r²SCAN+SOC single point with band energies, 5 runs (20 atoms, 20 k-points): from 33 s (bands at 24 k-points) to 4.7 min (bands at 178 k-points) on 16 vCPUs, summing to 12 min.", "BoltzTraP2, band interpolation and Boltzmann transport, 3 runs (20 atoms, 17 bands): from 11 s (283 irreducible k-points) to 20 s (531 irreducible k-points) on 4 vCPUs (AMD EPYC), summing to 46 s.", "Together these used 3.5 vCPU-hours."]}}